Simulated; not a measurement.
{"formula": "Sr2CoGaO5", "space_group": "Cmc2_1", "property": "electric field gradients and quadrupole couplings", "method": {"name": "r²SCAN+U (U = 2.3 eV on Co)", "program": "dft", "known_error": "In our tests on 74 crystals, none a known magnet or with a U, 83 quadrupole couplings lay typically 10% from the measured ones, but small ones can be far off, and in four salts with nearly degenerate d orbitals Fe's Mössbauer splittings were mostly 1.6 to 3 times too large."}, "notes": ["The gradients are for atoms at rest. Vzz is the tensor's principal value of largest size. A coupling is the size of eQVzz/h, for the isotope's tabulated quadrupole moment Q (Stone, IAEA, INDC(NDS)-0833, 2021). A site's number counts its element's sites in the structure's order.", "The gradients are those of the magnetic state, whose order, uneven filling of the orbitals or slight distortion can give a site a gradient or an asymmetry that the structure's symmetry forbids. Where it makes a site's atoms differ, the largest is given. An NQR line leaves out the hyperfine field of that order, which would split it.", "The remaining notes are on the crystal's structure and ground state.", "In our tests on oxides, the gap in r²SCAN with a U missed measured ones by 0.5 eV on average, and was about as often too wide as too narrow.", "r²SCAN+U can choose the wrong magnetic order, or give one to a crystal that really has none."], "caution": "The crystal's structure or ground state is in some doubt; see the notes after the results.", "values": {"sites": {"Sr1": {"Vzz_1e21_V_per_m2": -9.79, "asymmetry": 0.33, "isotope": "87Sr", "quadrupole_coupling_size_MHz": 72.2, "highest_NQR_line_MHz": 11.9}, "Sr2": {"Vzz_1e21_V_per_m2": -2.41, "asymmetry": 0.05, "isotope": "87Sr", "quadrupole_coupling_size_MHz": 17.8, "highest_NQR_line_MHz": 2.96}, "Co": {"Vzz_1e21_V_per_m2": 15.2, "asymmetry": 0.17, "isotope": "59Co", "quadrupole_coupling_size_MHz": 154, "highest_NQR_line_MHz": 32.9}, "Ga": {"Vzz_1e21_V_per_m2": 5.62, "asymmetry": 0.25, "Vzz_axis": "towards a neighbouring O", "isotope": "69Ga", "quadrupole_coupling_size_MHz": 23.2, "highest_NQR_line_MHz": 11.7}, "O1": {"Vzz_1e21_V_per_m2": 7.29, "asymmetry": 0.18, "isotope": "17O", "quadrupole_coupling_size_MHz": 4.51, "highest_NQR_line_MHz": 1.34}, "O2": {"Vzz_1e21_V_per_m2": 4.44, "asymmetry": 0.48, "isotope": "17O", "quadrupole_coupling_size_MHz": 2.75, "highest_NQR_line_MHz": 0.791}, "O3": {"Vzz_1e21_V_per_m2": -3.4, "asymmetry": 0.15, "isotope": "17O", "quadrupole_coupling_size_MHz": 2.1, "highest_NQR_line_MHz": 0.628}, "O4": {"Vzz_1e21_V_per_m2": 3.23, "asymmetry": 0.37, "isotope": "17O", "quadrupole_coupling_size_MHz": 2.0, "highest_NQR_line_MHz": 0.584}, "O5": {"Vzz_1e21_V_per_m2": 6.75, "asymmetry": 0.02, "isotope": "17O", "quadrupole_coupling_size_MHz": 4.18, "highest_NQR_line_MHz": 1.25}}}, "structure": {"cell": {"a": 3.242, "b": 14.192, "c": 10.171}, "sites": [["Sr", "4a", 0, 0.1127, 0], ["Sr", "4a", 0, 0.1339, 0.3873], ["Co", "4a", 0, 0.2238, 0.6678], ["Ga", "4a", 0, 0.4414, 0.2322], ["O", "4a", 0, 0.0504, 0.6422], ["O", "4a", 0, 0.2875, 0.0441], ["O", "4a", 0, 0.3153, 0.298], ["O", "4a", 0, 0.349, 0.6859], ["O", "4a", 0, 0.5001, 0.3916]], "relaxed_in": "r²SCAN+U (U = 2.3 eV on Co)", "starting_structure": "a calculated one from the Alexandria database"}, "ground_state": {"method": "r²SCAN+U", "program": "dft", "energy_above_hull_meV_per_atom": 70, "magnetic_order": "antiferromagnetic"}, "notes_on_the_results": {"notes": ["By Löwdin's projections, Ga's p orbital along the axis of Vzz holds 0.43 electrons, and the two across it 0.46 each on average. These counts move charge from anions to cations, so they compare only between sites with like neighbours, and to about 0.03 electron. In our tests an imbalance of under 0.2 electron followed the gradient poorly.", "The remaining notes are on the crystal's structure and ground state.", "The electrons with a U may settle in several states, and this is the lowest that a search found in this cell."]}, "run_times": {"this_property": ["r²SCAN+U single point with electric field gradients (36 atoms, 84 k-points, spin-polarised): 1.8 min on 16 vCPUs (AMD EPYC).", "r²SCAN+U single point (36 atoms, 84 k-points, spin-polarised): 2.2 min on 16 vCPUs (AMD EPYC).", "Together these used 64 vCPU-minutes."]}}